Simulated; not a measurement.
{"film": "amorphous Ga–Zn oxide (Ga:Zn = 1:2)", "defect": "an oxygen vacancy", "method": "Plane-wave PAW DFT in VASP 6.6.1, with the potentials In_d, Ga_d_GW, Zn, O and H, at 450 eV, in a periodic amorphous cell of about 72 metal atoms, made self-consistent at the one k-point (¼, ¼, ¼). Each run begins with a rough one in PBEsol, which in a charged cell gives a BRMIX warning, as it starts from neutral atoms. Every run is a single point at a structure that r²SCAN relaxed in our DFT code, in a cell that a learned potential had quenched. A defect's structure is a minimum from a search about one site. It needn't be the lowest there, nor its charge the stable one. The cell has one defect for about 100 O, and a uniform background cancels any charge. Its O are matched to the perfect film's by the least movement, which also names any vacant site, and a distance from the defect is from the nearest of that site and its H. r²SCAN and LAK are meta-GGAs, and HSE06 is a screened hybrid. A hyperfine coupling, as ESR or ENDOR sees it, is between the cell's one unpaired electron and a nucleus, with the atoms at rest, scalar relativity and no spin–orbit coupling. It has an isotropic (Fermi contact) part and a dipolar one, and its principal values include both. The core's polarisation is included for O, and left out for the metals. The nuclear g-factors are 5.586 for ¹H, −0.758 for ¹⁷O, 1.231 for ¹¹⁵In, 1.344 for ⁶⁹Ga and 0.350 for ⁶⁷Zn, from PySCF's table. An atom's spin is that within its own sphere, so the atoms' spins add up to less than one, and H's small sphere holds only about 37% of a neutral H atom's. The spread is the share of the atoms over which the spin lies, by the participation ratio of their spins' sizes. The pattern's standard deviation is that in field of all the ESR lines together, resolved splittings included, from the couplings of all the cell's In, Ga and H, taken as those isotopes, over all directions, at a g of 2 and in a much greater field. It isn't one line's width, and where one nucleus gives most of it, ESR may see separate lines. In, Ga and Zn count as bonded to O within 2.65, 2.35 and 2.5 Å, and to H within 2.45, 2.2 and 2.25, and H to O within 1.3.", "film's_making": "The film is modelled by 7 cubic, periodic and stoichiometric cells of 156 atoms, with no surface and no hydrogen of their own. A learned potential cooled each from a melt, at 30 K/ps from 1,900 to 700 K, at no pressure. Most compositions were cooled more slowly, but those like this one then tend to crystallise. 1 more of this film's cells was dropped for beginning to crystallise. r²SCAN relaxed the cells to zero pressure, though a cube keeps a shear stress of about 1 GPa, and aged them: it put a vacancy (neutral, and +2) or a proton at each O, or a hydride beside each metal atom, relaxed, undid that and relaxed again, and kept any form that was over 0.04 eV lower with no O–O or metal–metal bond. A wider search can still find lower ones. A sputtered or ALD film isn't made so, and its structure may differ.", "known_errors": "Such a form is almost never the stable one, and many sites have none. Of about 2,100, 99% lay over the mean of the two neighbouring charges in HSE06, and a neutral H atom by 1.7 to 3.2 eV. In eight small radicals in r²SCAN, each element's largest principal values were on average within 3% of those of PySCF with all electrons. In another, whose spin lies in a p orbital of O, r²SCAN's isotropic part there was 50% too large, and HSE06's 4%. At a Zn with spin in its d shell, the core's term that is left out can exceed the isotropic coupling. In six defects' cells in r²SCAN, four k-points moved the largest isotropic coupling by at most 3%, though in three the gap closed, so a larger cell, which wasn't tried, might not hold the electron so. LAK's and HSE06's values are at r²SCAN's structure, and would differ at their own. No second code has repeated a film.", "lab_check": "Against the largest principal values at ten nuclei, of interstitial Zn in ZnSe, H in CaF₂, muonium in MgO and the radicals ZnH, GaO and InO, HSE06's median miss was 5%, with eight within 30%, which passes our bars of 15% and three quarters. r²SCAN's was 5%, and LAK's 6%. But the only Ga and In among them, in GaO and InO, were 46 and 68% too small in HSE06, 30 and 44% in r²SCAN, and 10 and 12% in LAK. We found no measured coupling of a vacancy, or in a film.", "series": "Hyperfine couplings: oxygen vacancies in amorphous Ga–Zn oxide (Ga:Zn = 1:2)", "cell": {"name": "cell 6, site 99", "atoms_with_no_defect": "Ga24 Zn48 O84", "side_Å": 12.54, "film's_density_g/cm³": 5.14}, "charge": "+1", "metals_about_the_vacant_site_in_the_perfect_film": "Ga3Zn", "atoms_within_4_Å_of_the_defect_or_described_below,_by_their_numbers_in_this_cell,_xyz_in_Å": "the vacant site: 0.00 0.00 0.00; Ga 18: 0.07 -1.74 0.11; Ga 14: 1.33 0.65 -1.21; Ga 9: -0.87 0.64 2.07; Zn 65: -1.93 1.03 -0.98; O 129: 0.43 1.79 1.75; O 126: -2.22 0.93 0.92; O 144: -1.52 -2.04 1.04; O 106: -2.07 -0.78 -1.64; O 133: 0.69 2.36 -1.25; O 90: 1.72 -2.10 0.80; O 95: 1.14 -0.34 -2.75; O 86: -0.05 -2.63 -1.47; Ga 20: -0.57 -1.26 -2.77; O 75: 3.04 0.52 -0.58; Zn 24: 0.30 3.33 0.48; O 88: -0.80 -0.41 3.51; Zn 56: -3.39 -1.80 0.35; O 98: -2.14 2.14 -2.46; Zn 37: 3.23 -2.21 -0.47; Ga 15: 2.30 -3.47 2.00", "electrons": "one more than O²⁻, OH⁻, H⁻ and H₂ need", "spin's_spread": {"r²SCAN": 0.072, "LAK": 0.071, "HSE06": 0.062}, "atom_with_the_most_spin_in_its_sphere": {"r²SCAN": "Ga 18", "LAK": "Ga 18", "HSE06": "Ga 18"}, "nuclei,_which_are_any_H_and_the_atoms_with_the_most_spin_or_contact_density": [{"nucleus": "⁶⁹Ga of atom 18", "neighbours": "O at 1.82, 1.83 and 1.86 Å; nearest metal Zn at 2.98 Å", "from_the_defect_Å": 1.74, "in_the_perfect_film": "O at 1.83, 1.84, 1.85 and 1.87 Å; nearest metal Zn at 2.88 Å", "moved_from_there_Å": 0.15, "spin_in_s,_p_and_d": {"r²SCAN": "0.042 0.077 0.013", "LAK": "0.042 0.075 0.012", "HSE06": "0.044 0.080 0.014"}, "isotropic_coupling_MHz": {"r²SCAN": 792, "LAK": 788, "HSE06": 799}, "principal_values_MHz": {"r²SCAN": [738, 740, 900], "LAK": [730, 732, 902], "HSE06": [742, 745, 910]}}, {"nucleus": "⁶⁹Ga of atom 14", "neighbours": "O at 1.83, 1.83 and 1.84 Å; nearest metal Zn at 2.91 Å", "from_the_defect_Å": 1.91, "in_the_perfect_film": "O at 1.84, 1.84, 1.86 and 1.91 Å; nearest metal Zn at 2.90 Å", "moved_from_there_Å": 0.13, "spin_in_s,_p_and_d": {"r²SCAN": "0.022 0.052 0.014", "LAK": "0.021 0.050 0.014", "HSE06": "0.023 0.055 0.015"}, "isotropic_coupling_MHz": {"r²SCAN": 399, "LAK": 382, "HSE06": 398}, "principal_values_MHz": {"r²SCAN": [358, 360, 478], "LAK": [339, 339, 468], "HSE06": [357, 357, 481]}}, {"nucleus": "¹⁷O of atom 95", "neighbours_(and_how_many_O_each_metal_has)": "Ga at 1.84 Å (3 O), Ga at 1.94 Å (5 O), Zn at 2.12 Å (4 O)", "from_the_defect_Å": 2.99, "in_the_perfect_film": "Ga at 1.86 Å (4 O), Ga at 1.94 Å (5 O), Zn at 2.10 Å (4 O)", "moved_from_there_Å": 0.07, "spin_in_s,_p_and_d": {"r²SCAN": "0.003 0.053 0.000", "LAK": "0.003 0.053 0.000", "HSE06": "0.003 0.052 0.000"}, "isotropic_coupling_MHz": {"r²SCAN": -24.3, "LAK": -27.1, "HSE06": -23.8}, "principal_values_MHz": {"r²SCAN": [-13.4, -13.9, -45.8], "LAK": [-16.6, -17.2, -47.4], "HSE06": [-12.6, -13.3, -45.4]}}, {"nucleus": "¹⁷O of atom 90", "neighbours_(and_how_many_O_each_metal_has)": "Ga at 1.83 Å (3 O), Ga at 1.91 Å (5 O), Zn at 1.98 Å (4 O)", "from_the_defect_Å": 2.83, "in_the_perfect_film": "Ga at 1.84 Å (4 O), Ga at 1.89 Å (5 O), Zn at 1.97 Å (4 O)", "moved_from_there_Å": 0.11, "spin_in_s,_p_and_d": {"r²SCAN": "0.005 0.048 0.000", "LAK": "0.005 0.051 0.000", "HSE06": "0.005 0.046 0.000"}, "isotropic_coupling_MHz": {"r²SCAN": -45.3, "LAK": -48.1, "HSE06": -45.2}, "principal_values_MHz": {"r²SCAN": [-35.2, -35.7, -65.0], "LAK": [-38.1, -38.6, -67.7], "HSE06": [-35.4, -35.8, -64.4]}}, {"nucleus": "⁶⁹Ga of atom 15", "neighbours": "O at 1.88, 1.91, 1.91, 1.98 and 2.01 Å; nearest metal Zn at 2.83 Å", "from_the_defect_Å": 4.62, "in_the_perfect_film": "O at 1.88, 1.89, 1.91, 1.98 and 2.02 Å; nearest metal Zn at 2.81 Å", "moved_from_there_Å": 0.02, "spin_in_s,_p_and_d": {"r²SCAN": "0.002 0.003 0.002", "LAK": "0.002 0.003 0.002", "HSE06": "0.002 0.003 0.002"}, "isotropic_coupling_MHz": {"r²SCAN": 41.4, "LAK": 39.3, "HSE06": 38.8}, "principal_values_MHz": {"r²SCAN": [37.9, 39.0, 47.1], "LAK": [35.8, 36.7, 45.4], "HSE06": [35.6, 36.4, 44.4]}}, {"nucleus": "⁶⁹Ga of atom 9", "neighbours": "O at 1.77, 1.78 and 1.80 Å; nearest metal Zn at 3.19 Å", "from_the_defect_Å": 2.34, "in_the_perfect_film": "O at 1.79, 1.82, 1.83 and 1.99 Å; nearest metal Zn at 2.94 Å", "moved_from_there_Å": 0.36, "spin_in_s,_p_and_d": {"r²SCAN": "-0.001 -0.001 0.003", "LAK": "-0.002 -0.002 0.003", "HSE06": "-0.001 0.000 0.003"}, "isotropic_coupling_MHz": {"r²SCAN": -15.0, "LAK": -29.0, "HSE06": -12.3}, "principal_values_MHz": {"r²SCAN": [-10.4, -16.8, -17.7], "LAK": [-24.6, -30.6, -31.9], "HSE06": [-7.1, -14.5, -15.4]}}], "ESR_pattern's_standard_deviation_mT": {"whole": {"r²SCAN": 35.7, "LAK": 35.3, "HSE06": 35.9}, "without_the_nucleus_that_adds_most": {"r²SCAN": 16.2, "LAK": 15.6, "HSE06": 16.2}}, "run_times": ["r²SCAN single point with spin, and hyperfine couplings, in VASP (155 atoms): 1,003 s on 16 vCPUs (Intel Xeon).", "LAK single point with spin, and hyperfine couplings, in VASP (155 atoms): 1,531 s on 16 vCPUs (AMD EPYC).", "HSE06 single point with spin, and hyperfine couplings, in VASP (155 atoms): 3,027 s on 32 vCPUs (AMD EPYC)."]}